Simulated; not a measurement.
{"formula": "GaBr3", "space_group": "P2_1/c", "property": "relaxed structure and ground state", "method": {"name": "vdW-DF2", "program": "VASP 6.6.1", "in_general": "The crystal is relaxed with density functional theory in VASP, a plane-wave PAW code, using vdW-DF2, a nonlocal van der Waals functional, with spin. DFT starts from a learned potential's guess (PET-MAD or PET-OMat) where that lies near the starting structure, and from the starting structure too where the guess goes far. A few collinear magnetic orders are tried wherever a moment survives, and the relaxation keeps the starting symmetry unless such an order lowers it. All this is at 0 K, for perfectly ordered crystals, without zero-point energy, spin–orbit coupling or a Hubbard U. VASP gives the energies, forces and stresses, and our own optimiser moves the atoms and the cell, with the stress corrected for the finite cutoff."}, "structure": {"cell": {"a": 9.181, "b": 5.724, "c": 11.248, "beta": 107.52}, "sites": [["Ga", "4e", 0.2035, 0.002, 0.05], ["Br", "4e", 0.0009, 0.7274, 0.3827], ["Br", "4e", 0.3308, 0.2447, 0.4509], ["Br", "4e", 0.3327, 0.749, 0.7121]], "relaxed_in": "vdW-DF2", "starting_structure": "a measured one from the Crystallography Open Database", "before_relaxation": {"space_group": "P2_1/c", "cell": {"a": 8.874, "b": 5.637, "c": 11.006, "beta": 107.81}, "sites": [["Ga", "4e", 0.2005, 0.0022, 0.0496], ["Br", "4e", 0.0014, 0.7233, 0.385], ["Br", "4e", 0.3276, 0.2485, 0.4531], ["Br", "4e", 0.3297, 0.7439, 0.7096]]}}, "values": {"volume_Å3_per_atom": 35.23, "density_g_per_cm3": 3.65, "formation_energy_eV_per_atom": -0.783, "band_gap_eV": 2.39, "least_direct_gap_eV": 2.41, "magnetic_order": "none"}, "measured": ["Measured at an unlisted temperature: a = 8.874 Å, b = 5.637 Å, c = 11.006 Å and β = 107.81° (Zeitschrift für Kristallographie 219, 88, 2004; COD 8103998). The relaxed volume is 7.5% larger. In the measured cell, the relaxed fractional coordinates put every atom within 0.05 Å of its measured place."], "notes_on_the_results": {"notes": ["Relaxed GaBr₃: space group P2_1/c, 16 atoms in the primitive cell, 35.23 Å³ per atom, 3.65 g/cm³", "Neighbours: Ga has 4 Br (2 at 2.34 and 2 at 2.57 Å) [GaBr₄ tetrahedron, angles 92 to 123°]. Br1 has 2 Ga at 2.57 Å (88° apart). Br2 has 1 Ga at 2.34 Å. Br3 has 1 Ga at 2.34 Å. The shortest Ga–Ga distance is 3.56 Å.", "The strongest bonds, judged by their lengths, form separate Ga₂Br₆ groups, and the shortest contact between those is Br–Br at 3.90 Å.", "Formation energy: −0.783 eV per atom, from α-Ga (space group Cmce) and solid Br₂ (space group Cmce).", "Magnetism: no moments survive from a start with parallel spins.", "Band gap (vdW-DF2): 2.39 eV, indirect, from a point near k = (0.41, 0.41, 0.18) to Γ. The least direct gap is 2.41 eV, at Γ. Here k is in the reciprocal axes of the conventional cell."]}, "run_times": {"this_calculation": ["VASP, vdW-DF2 single point (16 atoms, 12 k-points, spin-polarised, light settings): 46 s on 32 vCPUs (AMD EPYC).", "The learned potential PET-OMat, finite-difference Hessian to precondition DFT's relaxation, 2 runs (16 atoms): 10 s each on 4 vCPUs (AMD EPYC).", "VASP, vdW-DF2 relaxation, 2 runs (16 atoms): 3.5 min (12 k-points, 6 steps) and 4.3 min (36 k-points, 5 steps) on 32 vCPUs.", "VASP, vdW-DF2 single point with band energies (16 atoms, 24 k-points, bands at 90 k-points): 3.2 min on 32 vCPUs (Intel Xeon).", "Together these used 6.3 vCPU-hours."]}}